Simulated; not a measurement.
{"formula": "Pr2O2S", "space_group": "P-3m1", "property": "effective masses", "method": {"name": "r²SCAN without spin–orbit coupling or phonons, as the bare bands' conductivity masses, averaged over each edge's carriers at 300 K", "program": "Our DFT code and BoltzTraP2 26.3.1", "known_error": "We have no test with 4f electrons in the core, and in our tests against HSE06 with spin–orbit coupling, r²SCAN's mean masses were 8% off for the electrons of 12 semiconductors and 13% off for the holes of nine, which were mostly too light."}, "notes": ["A carrier's mass is the harmonic mean over directions.", "The distance to the next band is the least at one k-point, among the states within 0.1 eV of the edge.", "Real 4f levels, which are left out, can lie within the gap, and then take the place of a band edge.", "The remaining notes are on the crystal's structure and ground state.", "Pr is calculated as trivalent, with its 4f electrons held in the core, so their moment and levels are left out. Its PAW file is pslibrary's, regenerated with an added f projector that was set by agreement with VASP.", "The gap in r²SCAN is usually too narrow, but the 4f levels that are left out, above all Pr's and Tb's, can really lie inside a wide gap, and make the real one narrower still."], "structure": {"cell": {"a": 4.014, "c": 6.896}, "sites": [["Pr", "2d", "1/3", "2/3", 0.2803], ["O", "2d", "1/3", "2/3", 0.629], ["S", "1a", 0, 0, 0]], "relaxed_in": "r²SCAN", "starting_structure": "a calculated one from the Materials Project"}, "values": {"electron_mass_mₑ": 0.67, "electron_masses_by_direction_mₑ": {"in the ab plane": 0.61, "along c": 0.85}, "electron_density_of_states_mass_mₑ": 1.1, "effective_density_of_conduction_states_at_300_K_per_cm3": 2.7e+19, "conduction_bottom_at": "K", "distance_to_the_next_conduction_band_eV": 2.14, "hole_mass_mₑ": 1.4, "hole_masses_by_direction_mₑ": {"in the ab plane": 1.1, "along c": 3.2}, "hole_density_of_states_mass_mₑ": 2.8, "effective_density_of_valence_states_at_300_K_per_cm3": 1.2e+20, "valence_top_at": "A", "distance_to_the_next_valence_band_eV": 0.0}, "ground_state": {"method": "r²SCAN", "program": "our DFT code", "energy_above_hull_meV_per_atom": 0, "magnetic_order_without_4f_moments": "none"}, "notes_on_the_results": {"notes": ["Two bands meet at the valence top."]}, "run_times": {"this_property": ["Our DFT code, r²SCAN single point with band energies, 5 runs (5 atoms, 144 k-points): from 4 s (bands at 72 k-points) to 10 s (bands at 320 k-points) on 4 vCPUs (AMD EPYC), summing to 38 s.", "BoltzTraP2, band interpolation and Boltzmann transport (5 atoms, 4 bands, 483 irreducible k-points): 9 s on 4 vCPUs (Intel Xeon).", "Together these used 3.1 vCPU-minutes."]}}